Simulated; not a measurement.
{"formula": "ScGaS2", "space_group": "P6_3/mmc", "property": "lattice thermal conductivity", "of": {"temperature_K": 300}, "method": {"name": "harmonic phonons by finite displacements in r²SCAN", "program": "Our DFT code for the forces and phonopy 4.13 for the interpolation, with our own scripts for the force constants and sums", "known_error": "In our tests of r²SCAN, 11 of 136 crystals with a measured structure had an imaginary mode, and in 7 crystals whose lowest mode was at 20i to 73i cm⁻¹, VASP's lay within 9 cm⁻¹ of it."}, "caution": "Some of these results are doubtful; see the notes after them.", "values": {"conductivity_W_per_m_K": null}, "structure": {"cell": {"a": 3.716, "c": 14.054}, "sites": [["Sc", "2a", 0, 0, 0], ["Ga", "2c", "1/3", "2/3", 0.25], ["S", "4f", "1/3", "2/3", 0.6034]], "relaxed_in": "r²SCAN", "starting_structure": "a calculated one from the Alexandria database"}, "ground_state": {"method": "r²SCAN", "program": "our DFT code", "energy_above_hull_meV_per_atom": 162, "magnetic_order": "none"}, "notes_on_the_results": {"notes": ["No conductivity was calculated, since the Boltzmann equation needs every phonon to be real.", "There are imaginary modes at 2 of the 4 wavevectors that were calculated. The lowest calculated mode is 57i cm⁻¹ at M. It has 97% of its kinetic energy on Ga, and moves the atoms mostly along c. Ga moves furthest. So the crystal would distort at 0 K, unless zero-point motion prevents it. Heat can make such a structure stable, which harmonic phonons can't show.", "The remaining notes are on the crystal's structure and ground state.", "At its size, the gap in r²SCAN is typically 20 to 40% too narrow, by our tests, and can be under half the real one."]}, "run_times": {"this_property": ["Our DFT code, r²SCAN single point (8 atoms, 576 k-points): 14 s on 4 vCPUs (Intel Xeon).", "Our DFT code, r²SCAN single point, 17 runs: from 19 s to 76 s (both of those: 16 atoms, 288 k-points) on 16 vCPUs, summing to 12 min.", "Our DFT code, r²SCAN DFPT permittivity and Born charges with their ground state (8 atoms, 243 k-points, further k-points of its own for the field's response): 16 s on 16 vCPUs (Intel Xeon).", "phonopy, phonon spectrum and thermal properties from given force constants (8 atoms): 2 s on 4 vCPUs (Intel Xeon).", "phonopy, phonon density of states from given force constants (8 atoms): 2 s on 4 vCPUs (Intel Xeon).", "Together these used 3.2 vCPU-hours."]}}